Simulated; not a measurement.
{"formula": "TiFe3Co4", "space_group": "Pmmm", "property": "Bader charges", "method": {"name": "r²SCAN, with Bader's analysis of the density", "program": "our DFT code", "known_error": "In our tests on over 100 crystals, our DFT code's and VASP's mean charges of an element differed by 0.01 e in the median, and by about 0.3 e at most, in perchlorates, where our DFT code's match a calculation with all the electrons."}, "notes": ["Sites are numbered by element in the order of the structure's list, and are given only where an element's atoms differ by 0.05 e or more.", "A Bader charge is not an oxidation state: in a salt it's usually smaller, and in an alloy it also counts how the atoms share the space.", "Our own script averages the atoms' charges, and gives any maximum of the density on a bond between two like atoms of a non-metal or metalloid to those atoms.", "Electrons between the atoms, as in an electride, count as an atom's unless the density has a maximum there.", "The remaining notes are on the crystal's structure and ground state.", "r²SCAN puts the magnetic metals Cr, Fe and Co too low in energy beside many of their compounds, so one that has been made can seem unstable, most of all where that element is among its competing phases.", "r²SCAN can give a metal moments that are too large, or that the real one lacks, and can choose the wrong order."], "values": {"mean_charges_e": {"Ti": 1.31, "Fe": 0.23, "Co": -0.5}, "charges_of_unlike_sites_e": {"Fe1": 0.28, "Fe2": 0.21, "Co1": -0.77, "Co2": -0.26, "Co3": -0.49}, "mean_basin_volumes_Å3": {"Ti": 9.3, "Fe": 11.3, "Co": 12.9}}, "structure": {"cell": {"a": 2.888, "b": 4.049, "c": 8.126}, "sites": [["Ti", "1a", 0, 0, 0], ["Fe", "1c", 0, 0, 0.5], ["Fe", "2r", 0, 0.5, 0.2535], ["Co", "1f", 0.5, 0.5, 0], ["Co", "1h", 0.5, 0.5, 0.5], ["Co", "2s", 0.5, 0, 0.2568]], "relaxed_in": "r²SCAN", "starting_structure": "a calculated one from the Alexandria database"}, "ground_state": {"method": "r²SCAN", "program": "our DFT code", "energy_above_hull_meV_per_atom": 25, "magnetic_order": "ferromagnetic"}, "run_times": {"this_property": ["Our DFT code, r²SCAN single point with Bader charges (8 atoms, 900 k-points, spin-polarised): 68 s on 16 vCPUs (Intel Xeon)."]}}